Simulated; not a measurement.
{"formula": "Sc2I2Br", "space_group": "C2/m", "property": "refractive index and optical absorption", "method": {"name": "r²SCAN+rVV10 by independent particles, moved to HSE06's gap, without excitons, local fields, phonons or spin–orbit coupling", "program": "dft", "known_error": "In our tests on 54 crystals with direct gaps over 1.2 eV, it missed the refractive index measured below the gap by 3% on average, while Abbe numbers were about a quarter too high, and absorption near the edge was often only half the measured."}, "notes": ["Local fields would lower the index and the absorption most for light polarised perpendicular to its chains. If p, d or f levels of I form a band edge, spin–orbit coupling mixes them, which can brighten a weak or forbidden transition, though not one that parity forbids, and can shrink the spread between polarisations."], "caution": "Some of these results are doubtful; see the notes after them.", "values": {"refractive_index_at_long_wavelengths": 2.72, "electronic_permittivity": 7.38, "refractive_index_at_589_nm": 2.04, "refractive_index_at_589_nm_by_polarisation": {"at 34° from a": 1.79, "at 53° from c": 2.0, "along b": 2.33}, "birefringence_at_long_wavelengths": 0.185, "birefringence_at_589_nm": 0.534, "abbe_number": null, "onset_of_direct_absorption_at_1_per_μm_eV": 1.24, "onset_above_band_gap_eV": 0.25, "onset_of_direct_absorption_at_10_per_μm_eV": 1.52, "direct_absorption_at_589_nm_per_μm": 20, "efficiency_of_an_ideal_solar_cell_0.5_μm_thick_by_direct_absorption_percent": 24.1}, "structure": {"cell": {"a": 17.588, "b": 3.798, "c": 10.221, "beta": 109.08}, "sites": [["Sc", "4i", 0.0677, 0, 0.2382], ["Sc", "4i", 0.4212, 0, 0.0287], ["I", "4i", 0.2038, 0, 0.1435], ["I", "4i", 0.3724, 0, 0.543], ["Br", "4i", 0.0839, 0, 0.7733]], "relaxed_in": "r²SCAN+rVV10", "starting_structure": "a calculated one from the Open Quantum Materials Database"}, "ground_state": {"method": "r²SCAN+rVV10", "program": "dft", "energy_above_hull_meV_per_atom": 1, "magnetic_order": "none"}, "notes_on_the_results": {"notes": ["Every transition is moved up by 0.32 eV, which makes the least direct gap 1.24 eV, as in HSE06. The band gap in HSE06 is 0.99 eV, and without phonons nothing is absorbed between the two.", "The transition across r²SCAN+rVV10's least direct gap, at Γ, is weak: its Kane energy 2|p|²/m is 0.23 eV, as a mean over polarisations. The first transition at that point whose mean Kane energy is 1 eV or more lies 0.28 eV higher.", "Some polarisation reaches 1 per μm at 1.24 eV, and at 1.44 eV all of them do, a spread of 0.20 eV. The first polarisation lies at 7° from a and the last along b, 90° apart.", "Up to 8 eV, the mean ε₂, smoothed by 0.1 eV, has peaks of 11 at 1.7 eV, 5.0 at 4.1 eV and 4.4 at 6.0 eV.", "Light of 589 nm lies above the direct gap, so the index there is the real part of a complex one, which we haven't tested and which can change fast with the wavelength. The mean index rises by 0.1337 from 656 to 486 nm, for an Abbe number of 7.7, which doesn't count, since the crystal absorbs at or near those wavelengths.", "Sunlight (AM1.5G) offers 48.9 mA/cm² above the band gap of 0.99 eV, of which a film 500 nm thick on a mirror, with no reflection at its front, absorbs 37.9 by direct transitions. With only the radiative loss of a perfect absorber with that gap, a film's efficiency would be 24.1%.", "The onsets share the error of HSE06's gap. In our tests on 27 semiconductors to which it gave under 1 eV, HSE06 missed the measured gap by 0.2 eV on average.", "The remaining notes are on the crystal's structure and ground state.", "At its size, the gap in r²SCAN+rVV10 is typically 20 to 40% too narrow, by our tests, and can be under half the real one."]}, "run_times": {"this_property": ["HSE06 single point with band energies (10 atoms, 60 k-points, bands at 7 k-points): 18 s on 16 vCPUs (AMD EPYC).", "r²SCAN+rVV10 single point with independent-particle optics (10 atoms, 108 k-points, 140 bands, k·p interpolation between the k-points): 2.2 min on 4 vCPUs (Intel Xeon).", "r²SCAN+rVV10 single point with independent-particle optics (10 atoms, 108 k-points, 1 k-point for the optics, 37 empty bands): 59 s on 4 vCPUs (Intel Xeon).", "Together these used 18 vCPU-minutes."]}}